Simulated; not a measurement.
{"formula": "ZrPdGe", "space_group": "P2_1/m", "property": "electric field gradients and quadrupole couplings", "method": {"name": "r²SCAN", "program": "our DFT code", "known_error": "In our tests on 74 crystals, 83 quadrupole couplings of various elements lay typically 10% from the measured ones, and within 25% four times in five, though small ones can be far off."}, "notes": ["The gradients are for atoms at rest. Vzz is the tensor's principal value of largest size. A coupling is the size of eQVzz/h, for the isotope's tabulated quadrupole moment Q (Stone, IAEA, INDC(NDS)-0833, 2021). A site's number counts its element's sites in the structure's order."], "caution": "Some of these results are doubtful; see the notes after them.", "structure": {"cell": {"a": 6.722, "b": 3.973, "c": 11.549, "beta": 90.16}, "sites": [["Zr", "2e", 0.0285, 0.25, 0.2073], ["Zr", "2e", 0.5314, 0.25, 0.1223], ["Zr", "2e", 0.6615, 0.25, 0.4212], ["Pd", "2e", 0.0036, 0.25, 0.5904], ["Pd", "2e", 0.1428, 0.25, 0.9591], ["Pd", "2e", 0.6304, 0.25, 0.7052], ["Ge", "2e", 0.2482, 0.25, 0.4147], ["Ge", "2e", 0.2637, 0.25, 0.7497], ["Ge", "2e", 0.7522, 0.25, 0.9161]], "relaxed_in": "r²SCAN", "starting_structure": "a calculated one from the Alexandria database"}, "values": {"sites": {"Zr1": {"Vzz_1e21_V_per_m2": 1.89, "asymmetry": 0.89, "isotope": "91Zr", "quadrupole_coupling_size_MHz": 8.05, "highest_NQR_line_MHz": 2.17}, "Zr2": {"Vzz_1e21_V_per_m2": -1.67, "asymmetry": 0.39, "isotope": "91Zr", "quadrupole_coupling_size_MHz": 7.11, "highest_NQR_line_MHz": 2.07}, "Zr3": {"Vzz_1e21_V_per_m2": -1.54, "asymmetry": 0.38, "isotope": "91Zr", "quadrupole_coupling_size_MHz": 6.54, "highest_NQR_line_MHz": 1.91}, "Pd1": {"Vzz_1e21_V_per_m2": -1.26, "asymmetry": 0.64, "isotope": "105Pd", "quadrupole_coupling_size_MHz": 20.1, "highest_NQR_line_MHz": 5.63}, "Pd2": {"Vzz_1e21_V_per_m2": 1.67, "asymmetry": 0.4, "isotope": "105Pd", "quadrupole_coupling_size_MHz": 26.6, "highest_NQR_line_MHz": 7.74}, "Pd3": {"Vzz_1e21_V_per_m2": 1.6, "asymmetry": 0.16, "isotope": "105Pd", "quadrupole_coupling_size_MHz": 25.6, "highest_NQR_line_MHz": 7.64}, "Ge1": {"Vzz_1e21_V_per_m2": 6.69, "asymmetry": 0.41, "Vzz_axis": "towards a neighbouring Pd", "isotope": "73Ge", "quadrupole_coupling_size_MHz": 31.7, "highest_NQR_line_MHz": 5.21}, "Ge2": {"Vzz_1e21_V_per_m2": -3.92, "asymmetry": 0.16, "Vzz_axis": "along b", "isotope": "73Ge", "quadrupole_coupling_size_MHz": 18.6, "highest_NQR_line_MHz": 3.09}, "Ge3": {"Vzz_1e21_V_per_m2": 6.25, "asymmetry": 0.01, "Vzz_axis": "at 53° to its shortest bond (to Pd)", "isotope": "73Ge", "quadrupole_coupling_size_MHz": 29.6, "highest_NQR_line_MHz": 4.93}}}, "ground_state": {"method": "r²SCAN", "program": "our DFT code", "energy_above_hull_meV_per_atom": 0, "magnetic_order": "none"}, "notes_on_the_results": {"notes": ["By Löwdin's projections, Ge1's p orbital along the axis of Vzz holds 1.03 electrons, and the two across it 1.11 each on average; Ge2's p orbital along the axis of Vzz holds 1.11 electrons, and the two across it 1.07 each on average; Ge3's p orbital along the axis of Vzz holds 1.05 electrons, and the two across it 1.11 each on average. These counts move charge from anions to cations, so they compare only between sites with like neighbours, and to about 0.03 electron. In our tests an imbalance of under 0.2 electron followed the gradient poorly.", "The gradient at Pd1, Pd2 and Pd3 is what is left of large parts that cancel. In our repeats of gradients over 0.3 × 10²¹ V/m² that passed our other checks, our DFT code's and VASP's sizes differed by over a quarter at 3 of 36 sites of Pd and 12 of 55 of Pt.", "At Zr1, Zr2, Zr3, Pd1, Pd2 and Pd3, a coarser mesh of k-points may change the gradient by up to a quarter, or by 0.04 × 10²¹ V/m² where it is small.", "Where the asymmetry is near 1, Vzz's sign and axis say little."]}, "run_times": {"this_property": ["Our DFT code, r²SCAN single point with electric field gradients, 2 runs (18 atoms): 36 s (270 k-points) and 62 s (616 k-points) on 16 vCPUs (Intel Xeon).", "Our DFT code, r²SCAN single point (18 atoms, 270 k-points): 50 s on 16 vCPUs (Intel Xeon).", "Together these used 39 vCPU-minutes."]}}